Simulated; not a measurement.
{"formula": "Cd2SeS", "space_group": "P-4m2", "property": "point defect", "of": {"defect": "Se on Cd's site"}, "method": {"name": "DD-RSH-CAM supercell at one k-point, with the atoms held where r²SCAN+rVV10 left them after a search in PBEsol, and corrected for its size", "program": "VASP 6.6.1, with our DFT code for the band gap and the permittivities, and pydefect 0.10.1 for the correction"}, "notes": ["Charges from +4 to 0 were calculated, in a supercell of 48 atoms whose images lie 11.2 Å apart. There, at one mean-value k-point, away from Γ, VASP relaxed 19 defect structures with PBEsol, and then, with r²SCAN+rVV10, the best at each charge that the defect held. A relaxation stops, often at its first step in the second functional, once it is predicted to gain under 4 meV more in the first or 8 meV in the second, and that gain is counted. One that runs out of steps may have up to 50 meV left. The size correction (after Kumagai and Oba) uses a static permittivity of 9.4.", "Only the nearest neighbours are listed, so longer bonds may be left out.", "The remaining notes are on the crystal's structure and ground state.", "The gap in r²SCAN+rVV10 is typically 20 to 30% too narrow, by our tests."], "caution": "Some of these results are doubtful; see the notes after them.", "structure": {"cell": {"a": 4.226, "c": 5.973}, "sites": [["Cd", "2g", 0, 0.5, 0.2621], ["Se", "1a", 0, 0, 0], ["S", "1c", 0.5, 0.5, 0.5]], "relaxed_in": "r²SCAN+rVV10", "starting_structure": "a calculated one from the Open Quantum Materials Database"}, "values": {"host_band_gap_eV": 2.27, "stable_charges": [2, 1, 0], "further_charges_may_be_stable": true, "transition_levels": [{"charges": "+2/+1", "above_valence_band_eV": 0.48, "below_conduction_band_eV": 1.78}, {"charges": "+1/0", "above_valence_band_eV": 0.79, "below_conduction_band_eV": 1.47}]}, "ground_state": {"method": "r²SCAN+rVV10", "program": "our DFT code", "energy_above_hull_meV_per_atom": 7, "magnetic_order": "none"}, "notes_on_the_results": {"notes": ["VASP then ran DD-RSH-CAM on three of the defect's structures and on the perfect cell, with the atoms held. Those are the states that were stable in r²SCAN or might become so, and the hybrid hasn't tested any other charge. The valence-band top is the perfect cell's highest level, moved by r²SCAN's step from its k-point to the true top, and the gap of 2.3 eV is DD-RSH-CAM's by our DFT code. DD-RSH-CAM's share of exact exchange falls from 100% at short range to 17% at long range, which is the inverse of the crystal's electronic permittivity, and is half way between at 0.4 Å.", "As the Fermi level rises through the gap, the defect's charge goes from +2 to +1, then 0. (+2/+1) lies 0.48 eV above the valence-band top and 1.78 eV below the conduction-band bottom. (+1/0) lies 0.79 eV above the valence-band top and 1.47 eV below the conduction-band bottom. No negative state was found to be stable in the gap.", "Counting from the valence-band top, the study from r²SCAN+rVV10's energies, in HSE06's gap of 1.8 eV, has (+2/+1) at 0.17 eV; (+1/0) at 0.51 eV. That puts (+2/+1) 1.59 eV and (+1/0) 1.25 eV below HSE06's conduction-band bottom.", "At a charge of +2, it has 2 S at 2.50 Å and 2 Se at 2.53 Å, where Cd had 2 S at 2.55 Å and 2 Se at 2.63 Å. At a charge of +1, with one unpaired electron and 74% of the atoms' spin on one Se and one S, it has 1 S at 2.42 Å and 2 Se at 2.56 Å, where Cd had 2 S at 2.55 Å and 2 Se at 2.63 Å (of which 1 S is now 3.08 Å away), and lies 0.5 Å off the site. At a charge of 0, it has 1 S at 2.48 Å and 2 Se at 2.56 Å, where Cd had 2 S at 2.55 Å and 2 Se at 2.63 Å (of which 1 S is now 3.49 Å away), and lies 1.0 Å off the site.", "No run was made at a negative charge, since the search stops where PBEsol shows no level of the defect's own for more electrons, so such a state isn't ruled out."], "on_the_method": {"known_error": "This sort of defect wasn't checked systematically, but donors' levels deeper than 0.1 eV were 0.4 eV from measured ones on average, and anion vacancies' 0.2 eV."}}, "run_times": {"this_property": ["Our DFT code, r²SCAN DFPT permittivity and Born charges with their ground state (4 atoms, 216 k-points, 1,000-point k-mesh for the density and further k-points of its own for the field's response): 80 s on 4 vCPUs (AMD EPYC).", "Our DFT code, RPA@r²SCAN dielectric matrix at one q-point with its ground state (4 atoms, 4 k-points, 957 empty bands, 150 eV screening cutoff): 12 s on 16 vCPUs (Intel Xeon).", "Our DFT code, DD-RSH-CAM single point (4 atoms, 245 k-points): 61 s on 16 vCPUs (Intel Xeon).", "Our DFT code, DD-RSH-CAM's screened stand-in single point with band energies (4 atoms, 245 k-points, bands at 1 k-point): 75 s on 16 vCPUs (Intel Xeon).", "Our DFT code, r²SCAN single point, 2 runs (4 atoms): 4 s (96 k-points) and 8 s (392 k-points) on 4 vCPUs (AMD EPYC).", "Our DFT code, r²SCAN single point with band energies, 2 runs (4 atoms, 96 k-points): 6 s (bands at 3 k-points) and 7 s (bands at 78 k-points) on 4 vCPUs (AMD EPYC).", "Our DFT code, HSE06 single point with band energies (4 atoms, 245 k-points, bands at 1 k-point): 75 s on 16 vCPUs (Intel Xeon).", "Our DFT code, r²SCAN single point with band energies (4 atoms, 245 k-points, bands at 4 k-points): 10 s on 4 vCPUs (Intel Xeon).", "Our DFT code, r²SCAN DFPT Γ-point phonons, permittivity and Born charges with their ground state (4 atoms, 216 k-points, 1,000-point k-mesh for the density and further k-points of its own for the field's response): 3.3 min on 4 vCPUs (Intel Xeon).", "pydefect, finite-size charge corrections, 18 runs: 2 to 3 s each on 4 vCPUs, summing to 38 s.", "Its runs, timed or not, include those on the perfect crystal, and the semilocal search for the defect's structures."]}}